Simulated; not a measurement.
{"formula": "Rb2ZrMo3O12", "space_group": "C2/c", "property": "surface energy and band edges", "of": {"face": "(1 0 0)", "termination": "O, with O at 0.64 Å and Rb at 0.81 Å beneath it as cut"}, "method": {"name": "r²SCAN on a slab, with HSE06 for the band edges that are marked so", "program": "dft", "known_error": "In our tests on ten faces, ionisation energies were on average 0.4 eV off in HSE06 and 0.8 in r²SCAN, and up to 1.1 and 1.7 too low (MgO), and seven faces' affinities 0.3 and 0.4 eV off on average, and up to 0.9 and 1.2; the surface energy is untested."}, "notes": ["The cut breaks 10.9 Rb–O (2.91 to 3.10 Å) bonds per nm², for the two new faces together.", "The slab is bare and stoichiometric. A learned potential (PET-OMat) chose its cut and starting positions, from which r²SCAN relaxed it, with its middle held. A reconstruction may have been missed.", "The remaining notes are on the crystal's structure and ground state.", "In a wide-gap oxide of Ti, V, Nb, Ta, Mo or W, the gap in r²SCAN is typically 0 to 15% below the measured edge of absorption, by our tests."], "caution": "Some of these results are doubtful; see the notes after them.", "values": {"surface_energy_J_per_m2": 0.14, "ionisation_energy_eV": 7.37, "electron_affinity_eV": 3.35, "ionisation_energy_hse06_eV": 8.16, "electron_affinity_hse06_eV": 3.09, "gap_at_face_eV": 4.02, "tensile_surface_stress_averaged_over_directions_N_per_m": 0.2, "outer_atoms_move_out_from_slab_middle_A": {"O": -0.05}}, "structure": {"cell": {"a": 18.729, "b": 6.856, "c": 10.695, "beta": 105.46}, "sites": [["Rb", "8f", 0.166, 0.4519, 0.0571], ["Zr", "4a", 0, 0, 0], ["Mo", "4e", 0, 0.6083, 0.25], ["Mo", "8f", 0.1368, 0.1038, 0.3271], ["O", "8f", 0.0202, 0.2435, 0.8955], ["O", "8f", 0.0759, 0.4639, 0.2538], ["O", "8f", 0.078, 0.1592, 0.4342], ["O", "8f", 0.0858, 0.0824, 0.1568], ["O", "8f", 0.1754, 0.1215, 0.8746], ["O", "8f", 0.211, 0.2607, 0.3475]], "relaxed_in": "r²SCAN", "starting_structure": "a calculated one from the Materials Cloud three-dimensional crystals database, as copied in the data set Massive Atomic Diversity", "slab": {"atoms": 108, "thickness_A": 27.1, "surface_cell": {"a": 6.86, "b": 10.7, "gamma": 90.0}}}, "ground_state": {"method": "r²SCAN", "program": "dft", "energy_above_hull_meV_per_atom": 4, "magnetic_order": "none"}, "notes_on_the_results": {"notes": ["The face is weakly bound and r²SCAN lacks long-range dispersion forces, so its surface energy may be too low."]}, "run_times": {"this_property": ["The learned potential PET-OMat, first guess at the structure, which DFT may not use (36 atoms): 14 s on 4 vCPUs (AMD EPYC).", "The learned potential PET-OMat, screening and relaxations of candidate slabs, 4 runs: from 3.9 min (at most 128 atoms, 1 face) to 13 min (at most 128 atoms, 14 faces) on 16 vCPUs, summing to 30 min.", "r²SCAN relaxation in a fixed cell, 5 runs (cell with vacuum): from 26 s (72 atoms, 6 k-points, 5 steps) to 1.7 min (108 atoms, 6 k-points, 6 steps) on 16 vCPUs, summing to 4.5 min.", "r²SCAN single point, 9 runs: from 13 s (36 atoms, 24 k-points) to 2.0 min (108 atoms, 6 k-points, cell with vacuum) on 16 vCPUs (Intel Xeon), summing to 8.4 min.", "r²SCAN single point (36 atoms, 18 k-points): 32 s on 4 vCPUs (Intel Xeon).", "r²SCAN single point with band energies, 2 runs (108 atoms, 6 k-points, bands at 14 k-points, cell with vacuum): 44 s to 5.1 min each on 16 vCPUs.", "r²SCAN single point with band energies, 2 runs (36 atoms, bands at 1 k-point): 13 s (9 k-points) and 30 s (15 k-points) on 4 vCPUs (Intel Xeon).", "HSE06 single point with band energies (36 atoms, 9 k-points, bands at 3 k-points): 60 s on 16 vCPUs (Intel Xeon).", "HSE06 single point, 2 runs (72 atoms, 4 k-points, cell with vacuum): 96 s to 3.8 min each on 16 vCPUs.", "Together these used 15 vCPU-hours.", "These runs were for 3 cuts of its faces together."]}}